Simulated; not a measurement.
{"formula": "PdSiSe3", "space_group": "C2/m", "property": "Bader charges", "method": {"name": "r²SCAN+rVV10, with Bader's analysis of the density", "program": "our DFT code", "known_error": "In our tests on over 100 crystals, our DFT code's and VASP's mean charges of an element differed by 0.01 e in the median, and by about 0.3 e at most, in perchlorates, where our DFT code's match a calculation with all the electrons."}, "notes": ["Sites are numbered by element in the order of the structure's list, and are given only where an element's atoms differ by 0.05 e or more.", "A Bader charge is not an oxidation state: in a salt it's usually smaller, and in an alloy it also counts how the atoms share the space.", "Our own script averages the atoms' charges, and gives any maximum of the density on a bond between two like atoms of a non-metal or metalloid to those atoms.", "The remaining notes are on the crystal's structure and ground state.", "The gap in r²SCAN+rVV10 is typically 20 to 30% too narrow, by our tests."], "caution": "The crystal's structure or ground state is in some doubt; see the notes after the results.", "values": {"mean_charges_e": {"Pd": 0.19, "Si": 2.15, "Se": -0.78}, "charges_of_unlike_sites_e": {"Se1": -1.07, "Se2": -0.64, "Se3": -0.63}, "mean_basin_volumes_Å3": {"Pd": 19.7, "Si": 8.7, "Se": 30.3}}, "structure": {"cell": {"a": 14.611, "b": 3.579, "c": 9.483, "beta": 105.62}, "sites": [["Pd", "4i", 0.1099, 0, 0.4717], ["Si", "4i", 0.4145, 0, 0.1965], ["Se", "4i", 0.1286, 0, 0.9604], ["Se", "4i", 0.321, 0, 0.3548], ["Se", "4i", 0.4242, 0, 0.7116]], "relaxed_in": "r²SCAN+rVV10", "starting_structure": "a calculated one from the Alexandria database"}, "ground_state": {"method": "r²SCAN+rVV10", "program": "our DFT code", "energy_above_hull_meV_per_atom": 0, "magnetic_order": "none"}, "notes_on_the_results": {"notes": ["The remaining notes are on the crystal's structure and ground state.", "The crystal's relaxation moved far from the starting structure."]}, "run_times": {"this_property": ["Our DFT code, r²SCAN+rVV10 single point with Bader charges (10 atoms, 180 k-points): 12 s on 16 vCPUs (AMD EPYC)."]}}